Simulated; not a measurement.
{"material": "amorphous SiO₂/largely crystalline HfO₂ with an oxide layer of 50% Ge and 50% Y", "family": "dipole layers between amorphous silica and largely crystalline hafnia", "design": {"dopant": "Y", "codopant": "Ge", "share": 50}, "added_cations_1e14_per_cm2": {"Ge": 3.63, "Y": 3.63}, "method": "Learned potentials made this structure. NEP89 quenched the two films, and PET-MAD relaxed them, and then, with every mass set to 25 u, melted the middle of the stack at 5000 K, held it at 3200 K for 4.5 ps, cooled it to 1400 K in 9 ps and then to 100 K, and relaxed it. r²SCAN at 500 eV (PAW, Γ point, dipole correction) then relaxed it for up to 12 steps, towards 0.12 eV/Å. Atoms tagged 0 stayed where the potentials put them, and those tagged 2 moved as one body. The undoped stacks' and crystalline oxides' values were calculated beforehand in the DFT code, with the same PAW files. A threshold shift is the vacuum step of a blank, which is the same stack with a layer of HfO₂, less this stack's.", "check_against_measurements": "This method missed its check: for six elements, differences between mean shifts were 0.32 V off, where 0.25 was allowed and predicting no change gives 0.44. That supports a large change's direction, and not its size. The other quantities are unchecked. No measured shift was compared for Ge. Measured with Y alone, in other stacks: −0.14 V for 0.1 nm of its oxide, and −0.22 V for 0.7 nm (Zheng et al., IEEE Transactions on Electron Devices, 2022).", "limits": "There is no silicon channel, gate metal or fixed charge, and the layer was put at the interface by hand. The potentials have no explicit long-range electrostatics. PET-MAD's energies favour large dipoles more than r²SCAN's do, so it probably exaggerates differences between layers. The slab's free faces can set its gap. The melt's height is fixed by an assumed volume for each oxide, which the added thickness mostly repeats.", "note": "This is one small glass. Its step scatters from glass to glass by 0.6 to 1.2 V, depending on the layer, so only the mean of many is a prediction. A state's shares are as the DFT code divides it among the atoms, and another division would give other shares.", "zero_of_the_shifts": "The blank only adds HfO₂ to HfO₂, which should shift nothing, yet its vacuum step lies 0.26 ± 0.05 V from that of the stack with no layer, for an unknown cause. So the zero of these shifts is unsure by about that much, and those from the blank were mostly more negative than the measured ones. This layer's mean shift is negative from the blank and positive from the stack with no layer, so the calculation doesn't show which way it moves a threshold.", "threshold_shift_of_all_cells_V": {"mean": -0.162, "standard_error": 0.073, "cells": 127, "mean_from_the_stack_with_no_layer": 0.098}, "r2SCAN": {"vacuum_step_hafnia_less_silica_eV": -0.395, "slab_gap_eV": 3.321, "highest_filled_state_shares": {"O": 0.95, "Si": 0.0, "Hf": 0.05, "Y": 0.0, "Ge": 0.0}, "lowest_empty_state_shares": {"O": 0.6, "Si": 0.06, "Hf": 0.02, "Y": 0.03, "Ge": 0.28}, "threshold_shift_V": -0.603, "largest_force_left_eV_per_angstrom": 0.096, "dopants": {"Ge": {"effective_coordination_number": 3.97, "oxygen_bond_angstrom": 1.76, "share_of_its_oxygens_on_Si": 0.29, "share_of_its_oxygens_on_Hf": 0.5}, "Y": {"effective_coordination_number": 4.69, "oxygen_bond_angstrom": 2.228, "share_of_its_oxygens_on_Si": 0.25, "share_of_its_oxygens_on_Hf": 0.75}}, "Si_O_Si_bridges": 43, "oxygens_on_one_Si": 10, "O_O_bonds": 0}, "structure_from_the_learned_potentials": {"cell_angstrom": [10.5, 10.5, 29.0], "elements": "O O Si Si Si Si O Si O O O Si O O O O O O O O Si Si Si Si O O O O O O O Si O O O O O O Si O Si O O O Si Si Si Si O O Si Si Si O O O Si O O O O O O Si Si Si O O O O O O Hf O O O Hf O Hf O O Hf Hf O Hf O O O O Hf O Hf Hf O O O O O O O O O O O O O O O O Hf O O Hf Hf O Hf O O O O Hf Hf Hf O Hf Hf Hf Hf O O O O O O Hf O O O O Hf Hf O O Hf O O O Y O O O Y O Ge Ge O O O O O Y O Y Ge O Ge", "tags": "0100001111100111010100100100001000100110110110111110111110110001001100001121112222212221222111221122212121111112122221121212122112112221121121211111111111111111111111", "positions_angstrom": [[1.488, 1.186, 6.824], [3.714, 1.6, 9.698], [5.208, 3.607, 6.168], [2.001, 6.512, 8.389], [0.108, 1.765, 7.519], [2.524, 10.424, 6.598], [3.938, 4.975, 14.894], [8.762, 9.94, 12.326], [5.867, 1.748, 11.243], [3.283, 1.012, 12.156], [8.336, 2.174, 10.481], [10.142, 4.735, 7.819], [2.964, 9.984, 8.117], [9.113, 7.355, 9.523], [4.705, 9.74, 10.179], [7.658, 6.046, 11.148], [0.076, 7.246, 5.025], [5.547, 3.086, 16.319], [6.92, 10.474, 6.037], [8.253, 8.136, 19.047], [5.449, 0.636, 6.371], [6.545, 5.991, 6.31], [3.56, 4.843, 11.066], [3.738, 6.014, 6.033], [5.057, 3.62, 7.785], [6.564, 3.898, 9.903], [7.717, 6.801, 5.554], [5.443, 2.107, 5.691], [2.614, 6.814, 5.201], [1.752, 9.341, 5.666], [2.145, 7.169, 9.865], [5.653, 4.68, 8.848], [9.348, 0.839, 7.009], [1.266, 7.563, 7.393], [6.452, 7.801, 9.53], [9.539, 5.99, 6.998], [3.376, 6.123, 7.618], [3.519, 6.281, 11.896], [0.69, 4.234, 11.65], [9.103, 8.836, 6.14], [3.389, 10.007, 12.721], [0.101, 1.644, 9.145], [10.342, 3.314, 7.038], [9.802, 0.304, 11.4], [7.02, 2.881, 11.062], [9.23, 7.217, 5.954], [4.242, 1.928, 11.191], [6.053, 0.395, 13.777], [4.468, 5.28, 9.806], [9.05, 4.676, 9.041], [9.864, 1.694, 10.59], [4.172, 0.146, 8.996], [2.282, 7.336, 11.472], [0.211, 2.726, 11.502], [10.092, 5.331, 11.187], [3.026, 8.748, 11.749], [8.958, 5.863, 10.16], [7.96, 9.428, 8.234], [4.1, 3.483, 11.741], [7.895, 9.083, 11.148], [6.523, 4.466, 5.742], [3.907, 4.44, 5.605], [3.986, 0.092, 5.851], [7.884, 8.47, 9.538], [1.427, 7.761, 5.776], [8.323, 10.082, 6.807], [6.16, 6.273, 13.368], [2.02, 4.493, 10.773], [5.176, 6.732, 5.843], [1.083, 5.178, 8.429], [6.45, 5.825, 7.961], [5.37, 0.556, 7.99], [7.677, 1.533, 19.785], [2.642, 7.518, 18.988], [7.54, 4.204, 22.153], [8.808, 1.259, 17.962], [3.891, 9.599, 15.826], [9.424, 5.74, 20.24], [7.541, 7.985, 23.532], [0.545, 6.738, 21.951], [4.04, 4.21, 22.163], [5.791, 5.321, 22.436], [4.038, 7.988, 23.538], [0.537, 5.723, 18.057], [5.791, 0.077, 22.445], [0.54, 4.209, 22.162], [9.29, 1.439, 23.925], [3.507, 1.09, 15.935], [2.289, 1.444, 23.932], [4.04, 2.74, 23.556], [5.79, 1.441, 23.922], [0.759, 6.782, 19.758], [7.525, 6.584, 19.828], [9.628, 3.461, 16.657], [2.29, 9.136, 23.969], [2.29, 3.889, 23.975], [7.532, 0.288, 13.079], [0.875, 3.066, 18.636], [9.287, 3.884, 23.974], [0.543, 9.463, 22.152], [4.033, 1.491, 21.969], [0.322, 8.615, 19.194], [2.289, 6.694, 23.916], [2.136, 3.446, 16.014], [7.539, 1.486, 21.967], [9.156, 2.929, 20.018], [5.97, 0.16, 20.279], [5.804, 5.332, 20.168], [7.754, 5.184, 18.346], [5.925, 4.482, 17.776], [5.619, 7.812, 19.54], [4.028, 6.739, 21.952], [9.286, 9.667, 18.269], [0.542, 7.986, 23.537], [5.792, 9.132, 23.964], [2.29, 0.082, 22.45], [7.54, 9.459, 22.146], [4.073, 5.29, 18.01], [2.597, 9.767, 14.074], [4.038, 9.464, 22.152], [0.462, 9.419, 15.072], [0.54, 2.739, 23.557], [4.019, 2.795, 15.148], [9.291, 6.689, 23.904], [0.445, 1.557, 19.871], [9.29, 5.32, 22.436], [2.29, 5.326, 22.441], [4.003, 6.327, 19.786], [6.552, 2.638, 18.557], [5.793, 3.886, 23.975], [2.076, 9.089, 16.451], [2.078, 0.436, 20.336], [5.788, 6.692, 23.903], [0.542, 1.491, 21.97], [7.54, 2.737, 23.553], [2.279, 5.46, 20.381], [9.305, 0.249, 20.274], [9.289, 9.13, 23.962], [9.654, 9.197, 13.431], [9.642, 4.265, 18.497], [9.292, 0.076, 22.445], [7.354, 3.695, 12.466], [7.538, 6.733, 21.948], [0.65, 2.188, 16.667], [8.985, 5.935, 13.727], [0.935, 4.599, 13.216], [6.332, 5.695, 16.208], [2.254, 9.618, 18.633], [5.041, 9.789, 12.985], [6.054, 10.377, 15.318], [0.953, 7.226, 12.337], [5.487, 8.129, 11.281], [0.687, 0.55, 18.057], [0.242, 6.186, 13.626], [5.246, 6.173, 14.961], [7.088, 10.168, 18.057], [5.322, 1.842, 13.848], [4.454, 7.689, 15.278], [0.343, 0.858, 15.233], [0.901, 6.852, 15.064], [2.233, 5.616, 16.498], [4.406, 9.685, 17.868], [7.07, 1.414, 16.682], [7.606, 5.414, 12.79], [9.608, 9.129, 16.428], [5.771, 9.474, 18.98]]}, "structure_after_r2SCAN": {"cell_angstrom": [10.5, 10.5, 29.0], "elements": "O O Si Si Si Si O Si O O O Si O O O O O O O O Si Si Si Si O O O O O O O Si O O O O O O Si O Si O O O Si Si Si Si O O Si Si Si O O O Si O O O O O O Si Si Si O O O O O O Hf O O O Hf O Hf O O Hf Hf O Hf O O O O Hf O Hf Hf O O O O O O O O O O O O O O O O Hf O O Hf Hf O Hf O O O O Hf Hf Hf O Hf Hf Hf Hf O O O O O O Hf O O O O Hf Hf O O Hf O O O Y O O O Y O Ge Ge O O O O O Y O Y Ge O Ge", "tags": "0100001111100111010100100100001000100110110110111110111110110001001100001121112222212221222111221122212121111112122221121212122112112221121121211111111111111111111111", "positions_angstrom": [[1.488, 1.186, 6.824], [3.722, 1.583, 9.717], [5.208, 3.607, 6.168], [2.001, 6.512, 8.389], [0.108, 1.765, 7.519], [2.524, 10.424, 6.598], [4.062, 4.808, 14.881], [8.866, 9.86, 12.305], [5.916, 1.704, 11.198], [3.372, 0.949, 12.172], [8.357, 2.094, 10.393], [10.142, 4.735, 7.819], [2.964, 9.984, 8.117], [9.159, 7.337, 9.483], [4.724, 9.704, 10.142], [7.723, 6.018, 11.143], [0.076, 7.246, 5.025], [5.683, 2.907, 16.319], [6.92, 10.474, 6.037], [8.418, 7.972, 19.016], [5.449, 0.636, 6.371], [6.545, 5.991, 6.31], [3.587, 4.788, 11.074], [3.738, 6.014, 6.033], [5.057, 3.62, 7.785], [6.585, 3.876, 9.876], [7.717, 6.801, 5.554], [5.443, 2.107, 5.691], [2.614, 6.814, 5.201], [1.752, 9.341, 5.666], [2.158, 7.137, 9.869], [5.653, 4.68, 8.848], [9.348, 0.839, 7.009], [1.266, 7.563, 7.393], [6.511, 7.765, 9.516], [9.539, 5.99, 6.998], [3.376, 6.123, 7.618], [3.51, 6.211, 11.913], [0.731, 4.196, 11.606], [9.103, 8.836, 6.14], [3.494, 9.932, 12.698], [0.142, 1.613, 9.132], [10.342, 3.314, 7.038], [9.875, 0.262, 11.381], [7.071, 2.833, 11.001], [9.23, 7.217, 5.954], [4.298, 1.89, 11.201], [6.164, 0.275, 13.74], [4.5, 5.282, 9.833], [9.056, 4.663, 9.033], [9.89, 1.648, 10.569], [4.172, 0.146, 8.996], [2.315, 7.295, 11.478], [0.19, 2.711, 11.478], [10.177, 5.332, 11.131], [3.093, 8.692, 11.711], [9.006, 5.857, 10.146], [7.96, 9.428, 8.234], [4.158, 3.442, 11.748], [7.983, 9.044, 11.119], [6.523, 4.466, 5.742], [3.907, 4.44, 5.605], [3.986, 0.092, 5.851], [7.934, 8.456, 9.531], [1.427, 7.761, 5.776], [8.323, 10.082, 6.807], [6.214, 6.121, 13.331], [2.07, 4.395, 10.723], [5.176, 6.732, 5.843], [1.083, 5.178, 8.429], [6.45, 5.825, 7.961], [5.37, 0.556, 7.99], [7.884, 1.328, 19.724], [2.844, 7.371, 19.054], [7.752, 3.976, 22.086], [9.001, 1.063, 17.853], [4.055, 9.426, 15.803], [9.626, 5.538, 20.175], [7.753, 7.757, 23.465], [0.757, 6.51, 21.884], [4.252, 3.981, 22.096], [6.003, 5.092, 22.369], [4.251, 7.76, 23.471], [0.738, 5.539, 18.016], [6.003, -0.152, 22.378], [0.752, 3.98, 22.095], [9.502, 1.211, 23.858], [3.642, 0.919, 15.943], [2.501, 1.216, 23.865], [4.252, 2.512, 23.489], [6.003, 1.213, 23.855], [0.973, 6.59, 19.721], [7.725, 6.391, 19.767], [9.782, 3.29, 16.603], [2.503, 8.908, 23.902], [2.502, 3.66, 23.908], [7.644, 0.21, 13.053], [1.05, 2.882, 18.569], [9.499, 3.656, 23.907], [0.755, 9.234, 22.085], [4.245, 1.262, 21.902], [0.51, 8.409, 19.111], [2.501, 6.465, 23.849], [2.257, 3.267, 15.962], [7.751, 1.258, 21.9], [9.348, 2.724, 19.942], [6.172, -0.06, 20.217], [6.005, 5.112, 20.069], [7.953, 5.021, 18.265], [6.108, 4.306, 17.767], [5.823, 7.595, 19.477], [4.24, 6.51, 21.885], [9.481, 9.467, 18.213], [0.754, 7.758, 23.47], [6.004, 8.904, 23.897], [2.502, -0.146, 22.383], [7.752, 9.231, 22.079], [4.238, 5.12, 17.932], [2.734, 9.634, 14.05], [4.251, 9.235, 22.085], [0.625, 9.237, 15.034], [0.752, 2.511, 23.49], [4.15, 2.627, 15.166], [9.504, 6.461, 23.837], [0.665, 1.372, 19.823], [9.502, 5.092, 22.369], [2.502, 5.098, 22.374], [4.192, 6.112, 19.735], [6.78, 2.461, 18.51], [6.006, 3.658, 23.908], [2.245, 8.891, 16.405], [2.291, 0.246, 20.267], [6.001, 6.464, 23.836], [0.754, 1.263, 21.903], [7.752, 2.509, 23.486], [2.48, 5.228, 20.312], [9.52, 0.056, 20.191], [9.501, 8.901, 23.895], [9.76, 9.093, 13.383], [9.824, 4.092, 18.448], [9.504, -0.152, 22.378], [7.469, 3.617, 12.398], [7.751, 6.504, 21.881], [0.778, 1.994, 16.628], [9.052, 5.864, 13.702], [1.005, 4.555, 13.163], [6.483, 5.505, 16.162], [2.436, 9.43, 18.586], [5.146, 9.696, 12.92], [6.178, 10.222, 15.261], [0.992, 7.205, 12.346], [5.496, 8.052, 11.231], [0.863, 0.364, 18.013], [0.302, 6.12, 13.613], [5.37, 6.003, 14.952], [7.276, 9.999, 17.995], [5.44, 1.717, 13.819], [4.617, 7.539, 15.224], [0.499, 0.672, 15.181], [1.009, 6.735, 15.044], [2.367, 5.412, 16.453], [4.604, 9.471, 17.813], [7.251, 1.254, 16.628], [7.684, 5.331, 12.764], [9.776, 8.926, 16.366], [5.982, 9.258, 18.92]]}, "run_times": ["melt and quench of 2 cells with the learned potential PET-MAD, 64 runs (166 atoms): 2,985 to 5,822 s each on 4 vCPUs (AMD EPYC, Intel Xeon).", "r²SCAN relaxation, 128 runs (166 atoms): 103 to 894 s each on 16 vCPUs (AMD EPYC, Intel Xeon).", "HSE06 single point, 4 runs (166 atoms): 470 to 863 s each on 16 vCPUs (AMD EPYC, Intel Xeon)."]}